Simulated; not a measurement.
{"formula": "BaHg2Br6", "space_group": "C2/c", "property": "electric field gradients and quadrupole couplings", "method": {"name": "r²SCAN+rVV10", "program": "dft", "known_error": "These runs use's own PAW data, which differ from the ground state's."}, "notes": ["The gradients are for atoms at rest. Vzz is the tensor's principal value of largest size. A coupling is the size of eQVzz/h, for the isotope's tabulated quadrupole moment Q (Stone, IAEA, INDC(NDS)-0833, 2021). A site's number counts its element's sites in the structure's order.", "Spin–orbit coupling is left out, which can move the gradients at and beside Hg. In our tests it moved some heavy elements' by next to nothing, and Bi's in Bi₂Se₃ by over half.", "We haven't compared a gradient at Hg with measurement, so the known error doesn't cover it.", "The remaining notes are on the crystal's structure and ground state.", "The gap of a halide in r²SCAN+rVV10 is typically 25 to 35% too narrow, by our tests."], "values": {"sites": {"Ba": {"Vzz_1e21_V_per_m2": -3.98, "asymmetry": 0.47, "isotope": "137Ba", "quadrupole_coupling_size_MHz": 22.7, "highest_NQR_line_MHz": 11.8}, "Hg": {"Vzz_1e21_V_per_m2": -35.8, "asymmetry": 0.55, "Vzz_axis": "towards a neighbouring Br", "isotope": "201Hg", "quadrupole_coupling_size_MHz": 335, "highest_NQR_line_MHz": 176}, "Br1": {"Vzz_1e21_V_per_m2": 42.6, "asymmetry": 0.22, "isotope": "79Br", "quadrupole_coupling_size_MHz": 318, "highest_NQR_line_MHz": 160}, "Br2": {"Vzz_1e21_V_per_m2": 38.2, "asymmetry": 0.38, "isotope": "79Br", "quadrupole_coupling_size_MHz": 285, "highest_NQR_line_MHz": 146}, "Br3": {"Vzz_1e21_V_per_m2": -17.5, "asymmetry": 0.57, "isotope": "79Br", "quadrupole_coupling_size_MHz": 130, "highest_NQR_line_MHz": 68.6}}}, "structure": {"cell": {"a": 14.899, "b": 11.438, "c": 7.545, "beta": 107.75}, "sites": [["Ba", "4e", 0, 0.1973, 0.25], ["Hg", "8f", 0.226, 0.3988, 0.1988], ["Br", "8f", 0.1078, 0.2833, 0.9543], ["Br", "8f", 0.1083, 0.0364, 0.6282], ["Br", "8f", 0.16, 0.3756, 0.5076]], "relaxed_in": "r²SCAN+rVV10", "starting_structure": "a calculated one from the Alexandria database"}, "ground_state": {"method": "r²SCAN+rVV10", "program": "dft", "energy_above_hull_meV_per_atom": 60, "magnetic_order": "none"}, "run_times": {"this_property": ["r²SCAN+rVV10 single point with electric field gradients (18 atoms, 75 k-points): 39 s on 4 vCPUs (Intel Xeon)."]}}